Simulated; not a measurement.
{"formula": "Sr2SnBiAs", "space_group": "P2_1/m", "property": "band gap", "method": {"name": "HSE06, without phonons or spin–orbit coupling, but for the values that name the coupling", "program": "dft", "known_error": "In our tests on 27 semiconductors to which it gave under 1 eV, HSE06 missed the measured gap by 0.2 eV on average."}, "notes": ["HSE06's band edges were sought on its k-mesh, at points where the ground state's bands lie at or near their edges, and where its own levels pointed to a narrower gap. So a place that symmetry doesn't fix is usually taken from those bands, and is only rough.", "The change that spin–orbit coupling makes to the gap is from HSE06 made self-consistent with it.", "The gap with the coupling is the one to compare with measurement.", "In our tests on 16 gaps under 4 eV, HSE06 with the coupling was 0.2 eV narrower than measured on average, and it can be 1 eV narrower in an ionic crystal.", "Coordinates of k are in the reciprocal axes of the conventional cell.", "The remaining notes are on the crystal's structure and ground state.", "The ground state's two gaps alone don't show whether spin–orbit coupling has inverted the bands."], "caution": "Some of these results are doubtful; see the notes after them.", "values": {"band_gap_eV": 0.42, "gap_type": "indirect", "valence_top_at": "Γ", "conduction_bottom_at": "zone-boundary point k = (0.5, 0, 0)", "least_direct_gap_eV": 0.81, "least_direct_gap_at": "near k = (0.34, 0, −0.03)", "band_gap_with_spin_orbit_eV": 0.21, "least_direct_gap_with_spin_orbit_eV": 0.63}, "structure": {"cell": {"a": 7.134, "b": 4.549, "c": 11.144, "beta": 105.68}, "sites": [["Sr", "2e", 0.1338, 0.25, 0.3718], ["Sr", "2e", 0.7739, 0.25, 0.0164], ["Sn", "2e", 0.3473, 0.25, 0.7788], ["Bi", "2e", 0.6383, 0.25, 0.3909], ["As", "2e", 0.9908, 0.25, 0.8195]], "relaxed_in": "r²SCAN+rVV10", "starting_structure": "a calculated one from the Alexandria database"}, "ground_state": {"method": "r²SCAN+rVV10", "program": "dft", "energy_above_hull_meV_per_atom": 54, "band_gap_eV": 0.28, "band_gap_with_spin_orbit_eV": 0.12, "magnetic_order": "none"}, "notes_on_the_results": {"notes": ["In so narrow a gap the coupling may have inverted the bands, which this calculation doesn't check."]}, "run_times": {"this_property": ["HSE06 single point with band energies, 9 runs (10 atoms): from 18 s (12 k-points, bands at 4 k-points) to 47 s (30 k-points, bands at 13 k-points) on 16 vCPUs, summing to 4.5 min.", "HSE06+SOC single point with band energies, 3 runs (10 atoms, 30 k-points): from 2.3 min (bands at 2 k-points) to 2.9 min (bands at 14 k-points) on 32 vCPUs (Intel Xeon), summing to 7.7 min.", "Together these used 5.3 vCPU-hours."]}}